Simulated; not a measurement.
{"property": "binding energies and charge levels of a defect pair", "host": "zinc-blende BAs", "formula": "BAs", "space_group": "F-43m", "defect": "a vacancy of As next to a vacancy of B", "symbol": "v_As–v_B", "method": "The defects' values and the gaps are calculated by DFT, and not measured. The main ones are the hybrid HSE06's, with r²SCAN's beside them where those were obtained. The program is the DFT code (and for some runs version 0.2.0), a plane-wave PAW code, at 420 eV, with one mean-value k-point in each supercell. In every functional the cell is held at r²SCAN's lattice, and the host's sites and the distances between them are r²SCAN's. At each charge r²SCAN relaxed many starts in the small cell (sites, bonds made or broken, spins and random moves), and the best of those in the main cell. HSE06 then relaxed the best few at the charges that might be stable, with further starts where a carrier might settle on one atom. In the main cell the lowest states' energies add r²SCAN's change from that k-point to a 2×2×2 mesh. Charged cells have Kumagai and Oba's correction (Phys. Rev. B 89, 195205), by our own code, with the static permittivity. Band edges are the perfect crystal's in the same functional, a hybrid's from a coarse mesh plus r²SCAN's change to a fine one, and they aren't shifted to the measured gap. As a check of the size, r²SCAN's lowest structures were relaxed again in the large cell. There is no spin–orbit coupling, dispersion term or vibrational energy. Each run's spin is collinear and fixed. Open shells with no net spin were tried only on dangling bonds in a covalent crystal, or where some moments had turned over by themselves. Holes on separate anions were mostly tried only with parallel spins, so their net spin is undecided.", "known_error": "Against 60 measured levels of pairs, most of them in Si and none a deep one in an oxide, this method's HSE06 missed by 0.09 eV on average and by at most 0.42, so close levels or spins may be in the wrong order, and 14 of the 60 came out metastable or at or beyond a band's edge. Against 18 measured binding energies HSE06 missed by 0.21 eV on average and by at most 0.74, nearly always binding too strongly. Other functionals' values weren't checked against measurements. Levels in wide-gap oxides and nitrides are probably less sure, since they move with the share of exact exchange. The large cell moved about 95% of r²SCAN's levels and bindings by 0.09 eV or less, though it tends to move a layered host's further. Searching 61 defects again, with three times the random moves, found a lower state in HSE06 for 5 of them, by 0.2 to 0.5 eV, and at 7 of 183 stable charges.", "definitions": "The two parts are nearest neighbours of their kinds of site, and an interstitial lies beside its partner or on an atom beside it. A binding energy is the separate parts' energy less the pair's, so it's positive where they attract. At a fixed charge the parts share it in the cheapest way that their counted states allow, which may leave a hole (h⁺) or an electron (e⁻) to the crystal. At a given Fermi level each has its own stable charge, and electrons come and go at that level. A neutral defect is the lowest of its neutral state and its charged ones with their carriers given to the crystal, at the band's edge or self-trapped. Each charge has the lowest sites, shape and spin that were found for it, so a level may join states on unlike sites. Levels are thermodynamic. Stable charges, structures and unlabelled values are HSE06's. A level at or just beyond an edge is of a localised state, and may lie inside the real gap, above all where HSE06's is too narrow. Another functional's values are for the same charges, from its own valence band, and may lie outside its own gap. They're left out where no such state was obtained in it, or its lowest isn't counted. A state isn't counted if a carrier has over 30% of its weight spread on the far half of the atoms, so shallow, hydrogen-like levels are missing, and such a donor or acceptor shows as charged across the gap. Nor is one in which the host breaks down at an extreme charge, by joining its anions with more holes than the parts bring or by further atoms leaving their sites, though most that have a milder charge's shape do count, as do most pairs with v_O at +2. Such states weren't searched in full. A state's energy is its cell's less the perfect cell's, with its electrons exchanged at the valence band's top and no reservoir for its atoms. Its nearest atoms are in Å from its middle. An atom's moment is the spin in its share of the cell, which can be a neighbour's dangling bond's. A small v is a vacancy.", "notes_with_values_in_HSE06_unless_they_name_another_method": ["Some of these results are doubtful; see the notes after them."], "band_gap_eV": {"HSE06": 1.83, "r2SCAN": 1.38}, "binding_energies": {"at_fixed_charge": [{"reaction": "v_As(+1) + v_B(0) → v_As–v_B(+1)", "binding_eV": {"HSE06": 1.88, "r2SCAN": 1.79, "r2SCAN_in_the_large_cell": 1.83}}, {"reaction": "v_As(+1) + v_B(-1) → v_As–v_B(0)", "binding_eV": {"HSE06": 2.48, "r2SCAN": 2.35, "r2SCAN_in_the_large_cell": 2.3}}, {"reaction": "v_As(0) + v_B(-1) → v_As–v_B(-1)", "binding_eV": {"HSE06": 2.62, "r2SCAN": 2.4, "r2SCAN_in_the_large_cell": 2.37}}, {"reaction": "v_As(-1) + v_B(-1) → v_As–v_B(-2)", "binding_eV": {"HSE06": 2.55, "r2SCAN": 2.28, "r2SCAN_in_the_large_cell": 2.24}}, {"reaction": "v_As(-1) + v_B(-2) → v_As–v_B(-3)", "binding_eV": {"HSE06": 1.87, "r2SCAN": 1.65, "r2SCAN_in_the_large_cell": 1.66}}], "by_fermi_level_in_HSE06": [{"fermi_level": "the valence band's top", "reaction": "v_As(+1) + v_B(0) → v_As–v_B(+1)", "binding_eV": {"HSE06": 1.88}}, {"fermi_level": "mid-gap", "reaction": "v_As(0) + v_B(-1) → v_As–v_B(-1)", "binding_eV": {"HSE06": 2.62}}, {"fermi_level": "the conduction band's bottom", "reaction": "v_As(-1) + v_B(-3) → v_As–v_B(-3) + e⁻", "doubt": "Undecided, since in HSE06 it would move by -0.7 eV with the rearranged states that aren't counted.", "binding_eV": {"HSE06": 1.59}}], "between_neutral_defects_in_HSE06": {"binding_eV": {"HSE06": 2.59}, "with_their_carriers_in_the_crystal": []}}, "stable_charges_in_HSE06": [1, 0, -1, -2, -3], "charge_transition_levels": [{"transition": "(+1/0)", "above_valence_band_eV": {"HSE06": 0.16, "r2SCAN": -0.09, "r2SCAN_in_the_large_cell": -0.02}, "below_conduction_band_in_HSE06_eV": 1.67}, {"transition": "(0/-1)", "above_valence_band_eV": {"HSE06": 0.72, "r2SCAN": 0.45, "r2SCAN_in_the_large_cell": 0.42}, "below_conduction_band_in_HSE06_eV": 1.1}, {"transition": "(-1/-2)", "above_valence_band_eV": {"HSE06": 1.16, "r2SCAN": 0.89, "r2SCAN_in_the_large_cell": 0.91}, "below_conduction_band_in_HSE06_eV": 0.66}, {"transition": "(-2/-3)", "above_valence_band_eV": {"HSE06": 1.81, "r2SCAN": 1.49, "r2SCAN_in_the_large_cell": 1.47}, "below_conduction_band_in_HSE06_eV": 0.02}], "parts_alone": {"v_As": {"stable_charges_in_HSE06": [1, 0, -1], "charge_transition_levels": [{"transition": "(+1/0)", "above_valence_band_eV": {"HSE06": 0.87, "r2SCAN": 0.5, "r2SCAN_in_the_large_cell": 0.49}, "below_conduction_band_in_HSE06_eV": 0.96}, {"transition": "(0/-1)", "above_valence_band_eV": {"HSE06": 1.09, "r2SCAN": 0.77, "r2SCAN_in_the_large_cell": 0.78}, "below_conduction_band_in_HSE06_eV": 0.73}]}, "v_B": {"stable_charges_in_HSE06": [0, -1, -2, -3], "charge_transition_levels": [{"transition": "(0/-1)", "above_valence_band_eV": {"HSE06": 0.76, "r2SCAN": 0.48, "r2SCAN_in_the_large_cell": 0.46}, "below_conduction_band_in_HSE06_eV": 1.07}, {"transition": "(-1/-2)", "above_valence_band_eV": {"HSE06": 1.13, "r2SCAN": 0.86, "r2SCAN_in_the_large_cell": 0.89}, "below_conduction_band_in_HSE06_eV": 0.7}, {"transition": "(-2/-3)", "above_valence_band_eV": {"HSE06": 1.55, "r2SCAN": 1.31, "r2SCAN_in_the_large_cell": 1.31}, "below_conduction_band_in_HSE06_eV": 0.28}], "levels_at_or_just_beyond_an_edge_in_HSE06": [{"transition": "(+1/0)", "above_valence_band_eV": {"HSE06": -0.03, "r2SCAN": -0.1, "r2SCAN_in_the_large_cell": -0.04}, "below_conduction_band_in_HSE06_eV": 1.86}]}}, "states": [{"method": "HSE06, with r²SCAN's change to the finer mesh in its energy", "charge": 3, "stable_for_fermi_levels_eV": null, "net_spin_μB": 1, "structure": "A 4-fold site of As is empty. A 4-fold site of B is empty. The two empty sites are 2.07 Å apart. Its largest moments, in μB, are 0.27 on B, 0.27 on B and 0.27 on B.", "energy_eV": {"HSE06": 5021.013}, "of_which_Kumagai_Oba_correction_eV": 0.567}, {"method": "HSE06, with r²SCAN's change to the finer mesh in its energy", "charge": 2, "stable_for_fermi_levels_eV": null, "net_spin_μB": 2, "structure": "A 4-fold site of As is empty. A 4-fold site of B is empty. The two empty sites are 2.07 Å apart. Its largest moments, in μB, are 0.39 on As, 0.30 on B, 0.28 on B, 0.26 on B and 0.17 on As.", "energy_eV": {"HSE06": 5020.414}, "of_which_Kumagai_Oba_correction_eV": 0.16}, {"method": "HSE06, with r²SCAN's change to the finer mesh in its energy", "charge": 1, "stable_for_fermi_levels_eV": [0.0, 0.16], "net_spin_μB": 3, "structure": "A 4-fold site of As is empty. A 4-fold site of B is empty. The two empty sites are 2.07 Å apart. Its largest moments, in μB, are 0.37 on As, 0.37 on As, 0.36 on As, 0.29 on B, 0.29 on B and 0.29 on B.", "energy_eV": {"HSE06": 5020.092}, "of_which_Kumagai_Oba_correction_eV": -0.037, "nearest_atoms": ["As 1.79 -0.57 -1.79", "As -0.57 1.79 -1.79", "As 1.79 1.79 0.57", "B 0.75 -1.95 1.95", "B -1.95 0.75 1.96", "B -1.96 -1.96 -0.75"], "next_state_found": {"method": "HSE06, with r²SCAN's change to the finer mesh in its energy", "higher_by_eV": {"HSE06": 0.18}, "net_spin_μB": 1, "structure": "A 4-fold site of As is empty. A 4-fold site of B is empty. The two empty sites are 2.07 Å apart. Its largest moments, in μB, are 0.34 on As, 0.29 on As, -0.27 on B, 0.16 on B and 0.15 on B."}}, {"method": "HSE06, with r²SCAN's change to the finer mesh in its energy", "charge": 0, "stable_for_fermi_levels_eV": [0.16, 0.72], "net_spin_μB": 2, "structure": "A 4-fold site of As is empty. A 4-fold site of B is empty. The two empty sites are 2.07 Å apart. Its largest moments, in μB, are 0.37 on As, 0.37 on As and 0.36 on As.", "energy_eV": {"HSE06": 5020.251}, "of_which_Kumagai_Oba_correction_eV": 0, "nearest_atoms": ["As 1.79 -0.55 -1.79", "As 1.79 1.79 0.56", "As -0.56 1.79 -1.79", "B -1.85 0.60 1.85", "B 0.62 -1.86 1.86", "B -1.86 -1.86 -0.62"], "next_state_found": {"method": "HSE06", "higher_by_eV": {"HSE06": 0.35}, "net_spin_μB": 0, "structure": "A 4-fold site of As is empty. A 4-fold site of B is empty. The two empty sites are 2.07 Å apart."}}, {"method": "HSE06, with r²SCAN's change to the finer mesh in its energy", "charge": -1, "stable_for_fermi_levels_eV": [0.72, 1.16], "net_spin_μB": 1, "structure": "A 4-fold site of As is empty. A 4-fold site of B is empty. The two empty sites are 2.07 Å apart. Its largest moments, in μB, are 0.36 on As and 0.13 on As.", "energy_eV": {"HSE06": 5020.975}, "of_which_Kumagai_Oba_correction_eV": 0.308, "nearest_atoms": ["As 1.79 1.69 0.54", "As -0.55 1.70 -1.78", "As 1.78 -0.54 -1.76", "B -1.85 0.60 1.84", "B 0.62 -1.83 1.85", "B -1.85 -1.83 -0.62"], "next_state_found": {"method": "HSE06", "higher_by_eV": {"HSE06": 0.37}, "net_spin_μB": 3, "structure": "A 4-fold site of As is empty. A 4-fold site of B is empty. The two empty sites are 2.07 Å apart. Its largest moments, in μB, are 0.65 on B, 0.65 on B, -0.53 on B, 0.38 on As, 0.38 on As and 0.35 on As. With opposed moments it may be a broken-symmetry stand-in, in which case the true spin state and the gaps to other spins may differ."}}, {"method": "HSE06, with r²SCAN's change to the finer mesh in its energy", "charge": -2, "stable_for_fermi_levels_eV": [1.16, 1.81], "net_spin_μB": 0, "structure": "A 4-fold site of As is empty. A 4-fold site of B is empty. The two empty sites are 2.07 Å apart. Its largest moments, in μB, are 0.26 on B, -0.14 on B and -0.14 on B.", "energy_eV": {"HSE06": 5022.136}, "of_which_Kumagai_Oba_correction_eV": 0.88, "nearest_atoms": ["As -0.55 -1.72 1.72", "As 1.72 -1.72 -0.55", "As 1.72 0.56 1.72", "B 0.62 1.83 -1.83", "B -1.85 -0.64 -1.85", "B -1.85 1.85 0.64"], "next_state_found": {"method": "HSE06, with r²SCAN's change to the finer mesh in its energy", "higher_by_eV": {"HSE06": 0.29}, "net_spin_μB": 2, "structure": "A 4-fold site of As is empty. A 4-fold site of B is empty. The two empty sites are 2.07 Å apart. Its largest moments, in μB, are 0.65 on B, 0.64 on B, -0.53 on B, 0.31 on As and 0.21 on As. With opposed moments it may be a broken-symmetry stand-in, in which case the true spin state and the gaps to other spins may differ."}}, {"method": "HSE06, with r²SCAN's change to the finer mesh in its energy", "charge": -3, "stable_for_fermi_levels_eV": [1.81, 1.83], "net_spin_μB": 1, "structure": "A 4-fold site of As is empty. A 4-fold site of B is empty. The two empty sites are 2.07 Å apart. Its largest moments, in μB, are 0.64 on B, 0.61 on B and -0.53 on B. With opposed moments it may be a broken-symmetry stand-in, in which case the true spin state and the gaps to other spins may differ.", "energy_eV": {"HSE06": 5023.946}, "of_which_Kumagai_Oba_correction_eV": 1.72, "nearest_atoms": ["As -0.56 -1.72 1.72", "As 1.71 0.56 1.72", "As 1.72 -1.72 -0.56", "B -1.83 -0.63 -1.83", "B -1.88 1.84 0.68", "B 0.68 1.85 -1.88"]}], "search": {"charges_tried": [-4, -3, -2, -1, 0, 1, 2, 3, 4], "r2SCAN_relaxations_in_the_small_cell": 390, "r2SCAN_relaxations_in_the_main_cell": 57, "HSE06_relaxations": 16}, "host_crystal": {"lattice": "relaxed in r²SCAN", "primitive_cell_Å": ["2.3919 -2.3919 0.0000", "-2.3919 0.0000 -2.3919", "2.3919 2.3919 0.0000"], "atoms_Å": ["B 0.0000 0.0000 0.0000", "As 1.1960 -1.1960 -1.1960"], "static_permittivity_in_r2SCAN_xx_yy_zz": [9.4, 9.4, 9.4], "supercells": {"small": {"atoms": 64, "nearest_image_Å": 9.6}, "main": {"atoms": 216, "nearest_image_Å": 14.4, "matrix": [[-3, 0, 3], [-3, 0, -3], [-3, -6, -3]], "k_point": [0.23, -0.23, -0.25]}, "large": {"atoms": 512, "nearest_image_Å": 19.1}}}, "notes_on_the_results": {"notes_with_values_in_HSE06_unless_they_name_another_method": ["v_As–v_B(-1) is metastable: in r²SCAN the same atoms are 0.18 eV lower as another defect, which isn't counted and wasn't itself searched. There: One B lies 0.69 Å from a 4-fold site of As, with 2 B at 1.65 Å. A 4-fold site of B is empty, 2.51 Å from the B. A 4-fold site of B is empty, 2.55 Å from the B. The two empty sites are 3.38 Å apart. Its largest moments, in μB, are 0.26 on As, 0.25 on As, 0.21 on As, -0.20 on As, -0.17 on As and 0.14 on As.", "v_As–v_B(-2) is metastable: in r²SCAN the same atoms are 0.32 eV lower as another defect, which isn't counted and wasn't itself searched. There: One B lies 0.65 Å from a 4-fold site of As, with 2 B at 1.65 Å. A 4-fold site of B is empty, 2.53 Å from the B. A 4-fold site of B is empty, 2.48 Å from the B. The two empty sites are 3.38 Å apart.", "In r²SCAN, at some Fermi levels, the atoms of v_As–v_B are lower as another defect of charge -2, which isn't counted. There: One B lies 0.65 Å from a 4-fold site of As, with 2 B at 1.65 Å. A 4-fold site of B is empty, 2.53 Å from the B. A 4-fold site of B is empty, 2.48 Å from the B. The two empty sites are 3.38 Å apart.", "v_As(+1) is metastable: in r²SCAN the same atoms are 1.59 eV lower as another defect, which isn't counted and wasn't itself searched. There: One B lies 0.46 Å from a 4-fold site of As, with 3 B at 1.76 Å. A 4-fold site of B is empty, 2.53 Å from the B.", "v_As(0) is metastable: in r²SCAN the same atoms are 2.08 eV lower as another defect, which isn't counted and wasn't itself searched. There: One B lies 0.46 Å from a 4-fold site of As, with 3 B at 1.74 to 1.76 Å. A 4-fold site of B is empty, 2.53 Å from the B. Its largest moments, in μB, are 0.40 on As and 0.10 on As.", "v_As(-1) is metastable: in r²SCAN the same atoms are 2.59 eV lower as another defect, which isn't counted and wasn't itself searched. There: One B lies 0.46 Å from a 4-fold site of As, with 3 B at 1.75 to 1.76 Å. A 4-fold site of B is empty, 2.53 Å from the B.", "v_As(-1) has another spin within 0.1 eV, so its spin is undecided.", "v_As(-3) has a state in which atoms of the host have left their sites to take the further electrons, which isn't counted. It would lie under the more positive charges for a Fermi level above 1.49 eV.", "v_B(-1) has another spin within 0.1 eV, so its spin is undecided."]}, "run_times": ["search of many r²SCAN relaxations, four at a time, in the small cell, 15 runs (62 to 63 atoms): 432 to 2,518 s each on 16 vCPUs (AMD EPYC, Intel Xeon).", "r²SCAN relaxation, in the main cell, 59 runs: 4 to 18 s each on one H100.", "HSE06 band edges, in the primitive cell (2 atoms): 8 s on 32 vCPUs (AMD EPYC).", "r²SCAN band edges, in the primitive cell, 2 runs (2 atoms): 6 to 22 s each on 32 vCPUs (AMD EPYC).", "HSE06 relaxation, in the main cell, 17 runs: 8 to 36 s each on one H100.", "r²SCAN single point, in the main cell on 2×2×2 k-points, 26 runs: 6 to 13 s each on one H100.", "r²SCAN single point, in the main cell, 10 runs: 4 to 8 s each on one H100.", "r²SCAN relaxation, in the large cell, 6 runs: 9 to 21 s each on one H100."]}